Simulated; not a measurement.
{"formula": "Ca(NH3)2Cl2", "space_group": "Imma", "property": "band gap", "method": {"name": "HSE06, without phonons or spin–orbit coupling, but for the values that name the coupling", "program": "dft"}, "structure": {"cell": {"a": 7.99, "b": 8.587, "c": 8.306}, "sites": [["Ca", "4e", 0, 0.25, 0.2411], ["N", "8h", 0, 0.0371, 0.7674], ["H", "8h", 0, 0.0889, 0.6572], ["H", "16j", 0.101, 0.0817, 0.8266], ["Cl", "8i", 0.24, 0.25, 0.4747]], "relaxed_in": "r²SCAN+rVV10", "starting_structure": "a guess, made by putting other elements into another crystal's structure, and relaxing or resizing it with learned potentials"}, "values": {"band_gap_eV": 6.47, "gap_type": "direct", "valence_top_at": "Γ", "conduction_bottom_at": "Γ", "least_direct_gap_eV": 6.47, "band_gap_with_spin_orbit_eV": 6.47}, "ground_state": {"method": "r²SCAN+rVV10", "program": "dft", "energy_above_hull_meV_per_atom": 0, "band_gap_eV": 5.53, "magnetic_order": "none"}, "notes_on_the_results": {"notes": ["Spin–orbit coupling doesn't change the gap in r²SCAN on this structure, and so is taken not to change HSE06's."], "on_the_method": {"known_error": "In our tests on 19 halides to which it gave over 6 eV, HSE06 was 2 eV narrower than the measured gap on average."}}, "run_times": {"this_property": ["HSE06 single point with band energies (22 atoms, 3×3×3 k-mesh, bands at 4 k-points): 10 s on 16 vCPUs (AMD EPYC).", "r²SCAN single point (22 atoms, 32 k-points): 15 s on 4 vCPUs (Intel Xeon).", "r²SCAN single point (22 atoms, 192 k-points): 6 s on 16 vCPUs (Intel Xeon).", "r²SCAN single point with band energies (22 atoms, 32 k-points, bands at 54 k-points): 7 s on 16 vCPUs (AMD EPYC).", "r²SCAN single point with band energies (22 atoms, 32 k-points, bands at 4 k-points): 7 s on 4 vCPUs (AMD EPYC).", "r²SCAN+SOC single point with band energies (22 atoms, 32 k-points, with a search for the band edges over many further k-points): 10 s on 16 vCPUs (AMD EPYC).", "Together these used 10 vCPU-minutes.", "Of these, the runs added for a study of the band edges with spin–orbit coupling (methods run: r²SCAN, r²SCAN+SOC) used 7.6 vCPU-minutes.", "A calculation may also rest on runs that weren't added for it."]}}